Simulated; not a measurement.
{"what": "The least recoil energy that knocks HfF off a surface, as in sputtering and in the ion step of plasma atomic layer etching", "surface": "bare monoclinic HfO₂(-111), then modified (O replaced by 2 F: 14 in the cell, or 10.7 per nm²)", "kick": "It's given to the group HfF, led by its Hf, with ligands that it shared with its neighbours, along the outward normal. All its atoms get the same velocity, whereas a real collision usually hits one. Of a recoil of the Hf alone, only 90% would be the motion of the group as a whole, so its threshold could be quite different.", "series": "Other records change the material, its ending, the modifier, its coverage, the kicked atoms or the angle.", "method": "Born–Oppenheimer molecular dynamics in plane-wave PAW DFT, with r²SCAN in VASP, a cutoff of 400 eV and no dipole correction. It has Γ alone, Gaussian smearing of 0.08 eV, whose free energy it follows, and the PAW files F, Hf_pv and O.", "search": "The kicked atoms are given one common velocity, and the rest start still, at 0 K. Velocity Verlet moves them on VASP's forces, with no thermostat and a time step that keeps each move under about 0.1 Å. As bonds stretch, the electrons are solved again from spin-polarised starts, and a lower state is taken. A trial near the threshold then goes back to about where that state became the lower. The energy that it still gains is added to the outward motion of the kicked atoms and their ligands. A trial ends once the leading atom has turned back, or has come clear, with whatever it carries, by 2.5 Å more than the covalent radii's sum and at least 4 Å, or by 0.8 Å less once it's over the whole slab and pulled by under 0.2 eV/Å. One that does neither in 1.6 ps or 700 steps, or that nears the slab's next image, counts as not leaving. One that is clear counts as leaving if it has energy to spare. That is its kinetic energy along the normal, less the binding that remains and the numerical drift of the total energy, of which a hot molecule, or one with atoms that weren't kicked, is charged only its rise's share. The binding comes from the slab and the fragment calculated apart, each neutral and as it stands. Kicks are tried until one that takes it off and one that doesn't lie within 6%. That assumes that a stronger kick never does less, which can fail where the atom runs into others or can take them with it. Where that seemed likely, a weaker kick was tried too.", "limits": "This is one site and one direction, and counts only the first flight. What leaves is taken to be neutral, and the electrons stay in their lowest state that was found. Their total spin is free to change, which a real flight may be too quick for, and would then cost more. There are no vibrations, which would spread the threshold, and no spin–orbit coupling, which would lower it for a heavy open-shell atom. It isn't the ion energy at which sputtering begins, since an ion passes on only part of its energy, and that has to be turned outwards.", "check_against_measurements": "Three thresholds in r²SCAN were checked against electron-beam damage. A threshold's largest part is the energy to free an atom, which was checked by 24 elements' cohesive energies, without zero-point or spin–orbit terms. In r²SCAN those are a mean of 0.36 eV (6%) off, and the differences between elements 0.51 eV (25%), of which 94% have the right sign. The three thresholds meet the marks that were set beforehand, and those differences miss theirs, of 20%. Neither check has a surface of this sort, so it's unchecked.", "slab": "Hf₃₆F₂₈O₅₈, over 131 Å². The slab was cut from the bulk crystal, with 3 trilayers, of which the lowest is held. Its back is bare and relaxed. The modified layer is the lowest, in r²SCAN+rVV10 in our DFT code, of those that learned potentials proposed after 13,482 trial structures. A plasma leaves a layer that is less ordered, and often thicker. Its lattice is r²SCAN+rVV10's, from our DFT code. Its free atoms were relaxed in r²SCAN in VASP, to a largest force of 0.03 eV/Å.", "threshold_in_r²SCAN": {"eV": 18.3, "between_eV": [18.21, 18.91], "found": "where the spare energy vanishes, by interpolation", "the_Hf_leaves_just_above_it_as": "HfF₄"}, "the_kicked_atoms": {"about": "In r²SCAN, before the kick. Bonds are judged by distance, up to 1.25 times the covalent radii's sum, but none is counted between a compound's cations, and only one for an H on a non-metal. Bader's charges scatter by about 0.1 e between like atoms.", "kicked_mass_Da": 197.5, "depth_of_the_Hf_under_the_highest_atom_Å": 4.42, "bonds_to_the_rest_Å": {"Hf–O": [2.13, 2.15], "Hf–F": [2.02, 2.05, 2.07, 2.27, 2.38], "F–Hf": [2.16]}, "bonds_within_the_group_Å": {"Hf–F": [2.01]}, "in_the_way": "Going straight, a kicked Hf would pass 1.69 Å from F 111. They're 2.27 Å apart at rest, and their covalent radii sum to 2.32. That atom is carried off too.", "Bader_charges_e": {"the_kicked_Hf": 2.78, "the_whole_group": 2.07, "mean_of_the_atoms_that_hold_it": {"F": -0.74, "Hf": 2.74, "O": -1.33}}, "the_slab's_gap_on_these_k_points_eV": 4.5}, "frozen_removal_energy": {"about": "The energy to take the kicked atoms far away with every atom frozen, theirs and the slab's, as single points on the r²SCAN structure. The slab and the free atoms are each neutral, and each the lowest that a few starting spins led to. The other methods start from r²SCAN's electronic states, and only rVV10 has long-range dispersion. Nothing relaxes, so it's more than a desorption energy.", "eV": {"r²SCAN": 23.1, "r²SCAN+rVV10": 23.55, "PBEsol": 22.31, "RPBE": 19.66, "HSE06": 23.52}, "the_methods": "agree that it costs energy", "spread_eV": 3.89, "spread_%_of_r²SCAN's": 16.9, "moments_in_r²SCAN_μB": {"free HfF": 1, "the slab that is left": 3.0}}, "trials_in_r²SCAN": [{"kick_eV": 15.48, "outcome": "the Hf turned back", "after_fs": 345, "steps_calculated": 119, "highest_rise_of_the_group's_centre_Å": 3.95, "drift_of_the_total_energy_%_of_the_kick": 5.9}, {"kick_eV": 17.53, "outcome": "the Hf turned back", "after_fs": 886, "steps_calculated": 309, "highest_rise_of_the_group's_centre_Å": 4.89, "drift_of_the_total_energy_%_of_the_kick": 11.6}, {"kick_eV": 18.21, "outcome": "HfF₄ comes clear, but would fall back", "after_fs": 658, "steps_calculated": 253, "highest_rise_of_the_group's_centre_Å": 7.06, "binding_that_remains_eV": 0.04, "spare_eV": -0.15, "drift_of_the_total_energy_%_of_the_kick": 9.1}, {"kick_eV": 18.91, "outcome": "HfF₄ leaves", "after_fs": 492, "steps_calculated": 199, "highest_rise_of_the_group's_centre_Å": 7.03, "binding_that_remains_eV": 0.04, "spare_eV": 0.62, "drift_of_the_total_energy_%_of_the_kick": 8.2}, {"kick_eV": 20.39, "outcome": "HfF₄ leaves", "after_fs": 404, "steps_calculated": 162, "highest_rise_of_the_group's_centre_Å": 7.67, "binding_that_remains_eV": 0.01, "spare_eV": 2.38, "drift_of_the_total_energy_%_of_the_kick": 5.3}, {"kick_eV": 23.54, "outcome": "HfF₄ leaves", "after_fs": 309, "steps_calculated": 141, "highest_rise_of_the_group's_centre_Å": 7.55, "binding_that_remains_eV": 0.05, "spare_eV": 4.1, "drift_of_the_total_energy_%_of_the_kick": 4.8}, {"kick_eV": 32.64, "outcome": "HfF₃ leaves", "after_fs": 186, "steps_calculated": 106, "highest_rise_of_the_group's_centre_Å": 6.8, "kinetic_energy_along_the_normal_eV": 10.99, "binding_that_remains_eV": 0.77, "spare_eV": 9.83, "gained_by_changes_of_spin_state_eV": 0.02, "drift_of_the_total_energy_%_of_the_kick": 1.7}], "the_slowest_flight_that_left": {"about": "In r²SCAN, after the kick of 18.91 eV. The rise, the kinetic energy and the pull are along the normal, for the centre of mass of the kicked atoms with any ligands that hung on them, less any that have broken away. Their moment is that within the PAW spheres, which hold only part of it.", "columns": ["fs", "rise_Å", "kinetic_energy_eV", "the_cell's_potential_energy_eV", "pull_back_eV_per_Å", "moment_μB"], "rows": [[13.73, 0.57, 16.04, 2.52, 8.17, 0.0], [25.48, 1.01, 12.42, 4.7, 7.61, 0.0], [41.34, 1.52, 9.05, 6.9, 5.92, 0.0], [60.15, 2.03, 6.29, 8.5, 4.55, 0.0], [81.02, 2.51, 4.56, 9.11, 1.39, 0.0], [105.46, 3.02, 4.32, 8.36, 2.74, 0.0], [130.7, 3.51, 3.39, 10.09, 0.46, 0.0], [160.49, 4.03, 2.01, 11.73, 8.04, 0.0], [208.07, 4.5, 0.67, 11.5, 2.26, 0.0], [270.44, 5.02, 0.56, 11.33, -0.31, 0.0], [329.05, 5.52, 0.62, 11.4, -1.03, 0.0], [384.26, 6.02, 0.99, 11.44, 0.09, 0.0], [437.58, 6.51, 1.02, 12.03, -0.76, 0.0], [491.63, 7.03, 1.54, 11.46, -3.86, 0.0]], "hardest_pull_eV_per_Å": 8.56, "at_a_rise_of_Å": 0.66, "as_HfF₄_comes_clear": {"angle_from_the_normal_deg": 8, "kinetic_energy_of_its_sideways_motion_eV": 0.03, "kinetic_energy_of_its_rotation_and_vibration_eV": 2.94, "kinetic_energy_of_the_slab_eV": 4.76, "largest_move_of_an_atom_of_the_slab_Å": 2.57}}, "tests_of_the_method": {"The frozen removal energy in r²SCAN on a shifted 2×2 mesh": {"eV": 23.1, "difference_eV": 0.0, "difference_%": 0.0}, "The frozen removal energy in r²SCAN with harder or semicore PAW files at 600 eV": {"eV": 22.93, "difference_eV": -0.17, "difference_%": -0.7}}, "structure": {"about": "In Å, with atoms counted from 0.", "cell": [[11.87, 0.0, 0.0], [-4.945, 11.033, 0.0], [0.0, 0.0, 25.7]], "symbols": ["O", "O", "O", "O", "O", "O", "O", "O", "O", "Hf", "Hf", "Hf", "O", "O", "O", "Hf", "Hf", "Hf", "Hf", "Hf", "Hf", "O", "O", "O", "Hf", "Hf", "Hf", "O", "O", "O", "O", "O", "O", "O", "O", "O", "O", "O", "O", "O", "O", "O", "O", "O", "O", "Hf", "Hf", "Hf", "O", "O", "O", "Hf", "Hf", "Hf", "Hf", "Hf", "Hf", "O", "O", "O", "Hf", "Hf", "Hf", "O", "O", "O", "O", "O", "O", "O", "O", "O", "O", "O", "O", "O", "Hf", "Hf", "Hf", "Hf", "Hf", "Hf", "Hf", "Hf", "Hf", "Hf", "Hf", "Hf", "O", "F", "O", "O", "O", "F", "O", "F", "F", "F", "F", "F", "F", "F", "F", "F", "F", "F", "F", "O", "F", "F", "F", "F", "F", "F", "F", "F", "F", "F", "F", "F", "F", "F"], "positions": [[-3.286, 10.529, 2.0], [2.319, 6.852, 2.0], [7.924, 3.174, 2.0], [4.985, 4.093, 2.448], [10.59, 0.416, 2.448], [-0.62, 7.771, 2.448], [4.385, 0.5, 2.553], [5.045, 7.855, 2.553], [-1.22, 4.177, 2.553], [-1.768, 9.662, 2.904], [3.837, 5.984, 2.904], [9.442, 2.306, 2.904], [2.559, 4.306, 2.949], [8.164, 0.628, 2.949], [-3.046, 7.983, 2.949], [3.79, 2.556, 3.16], [4.451, 9.911, 3.16], [-1.815, 6.234, 3.16], [0.645, 3.773, 3.445], [6.25, 0.095, 3.445], [6.91, 7.45, 3.445], [1.771, 1.988, 3.136], [2.431, 9.343, 3.136], [8.036, 5.665, 3.136], [0.579, 0.316, 3.425], [1.239, 7.671, 3.425], [6.844, 3.994, 3.425], [5.826, 2.098, 3.943], [6.486, 9.454, 3.943], [0.221, 5.776, 3.943], [0.09, 9.564, 4.154], [5.695, 5.886, 4.154], [-0.571, 2.208, 4.154], [-2.697, 10.416, 4.492], [2.908, 6.738, 4.492], [8.513, 3.06, 4.492], [3.718, 2.894, 5.136], [4.393, 10.295, 5.099], [-1.857, 6.622, 5.126], [1.043, 3.845, 5.503], [6.638, 0.165, 5.49], [7.287, 7.471, 5.466], [0.226, 0.319, 5.685], [0.902, 7.621, 5.736], [6.511, 3.982, 5.744], [5.457, 2.035, 6.05], [6.159, 9.373, 6.027], [-0.109, 5.73, 6.077], [4.237, 0.399, 6.222], [4.87, 7.772, 6.163], [-1.383, 4.127, 6.161], [0.379, 9.609, 6.221], [5.984, 5.962, 6.301], [-0.295, 2.262, 6.224], [-2.714, 10.843, 6.473], [2.945, 7.156, 6.479], [8.541, 3.57, 6.462], [-1.51, 9.065, 6.577], [4.063, 5.343, 6.597], [9.673, 1.706, 6.618], [2.786, 3.759, 6.792], [8.39, 0.109, 6.69], [-2.824, 7.529, 6.693], [1.676, 1.861, 7.127], [2.436, 9.183, 7.037], [8.041, 5.572, 7.087], [1.636, 5.57, 7.325], [7.249, 1.941, 7.231], [-3.937, 9.286, 7.01], [4.435, 2.772, 7.627], [5.085, 10.188, 7.563], [-1.104, 6.619, 7.643], [6.128, 6.613, 8.353], [3.309, 7.289, 8.586], [8.871, 3.643, 8.537], [7.979, 0.061, 8.825], [1.54, 1.705, 9.252], [2.218, 9.02, 9.145], [7.673, 5.384, 9.182], [2.091, 5.712, 9.57], [7.684, 2.116, 9.301], [-4.396, 9.448, 11.78], [4.556, 3.193, 9.709], [5.072, 10.751, 9.512], [-1.145, 7.036, 9.657], [-0.451, 9.472, 12.043], [5.046, 7.342, 9.972], [-1.543, 3.573, 10.25], [-2.367, 5.507, 10.123], [0.514, 9.971, 8.307], [0.923, 7.413, 9.445], [-2.266, 1.643, 9.956], [2.443, 3.627, 8.937], [-1.368, 3.769, 12.099], [4.013, 9.15, 10.09], [4.821, 3.604, 11.535], [-0.25, 2.964, 8.305], [-5.384, 9.043, 9.655], [-2.395, 11.075, 8.533], [3.338, 6.849, 11.002], [-0.063, 0.53, 8.752], [-5.377, 6.017, 10.742], [-6.048, 8.136, 11.773], [-0.274, 11.336, 12.212], [-1.05, -0.292, 11.41], [-1.262, 9.051, 10.067], [0.308, 2.527, 10.607], [6.416, 3.817, 9.123], [0.297, 8.957, 13.674], [1.921, 4.842, 11.248], [-3.462, 7.851, 11.206], [-3.607, 11.062, 10.774], [-3.676, 3.396, 10.898], [-2.381, 9.636, 12.543], [4.23, 5.232, 9.542], [3.254, 1.695, 10.318], [5.835, 1.524, 9.946], [-0.017, 5.108, 9.699], [-0.599, 7.347, 11.638], [1.303, 9.583, 10.934], [8.765, 7.491, 8.784], [-4.72, 9.614, 13.614]], "held_atoms": [0, 1, 2, 3, 4, 5, 6, 7, 8, 9, 10, 11, 12, 13, 14, 15, 16, 17, 18, 19, 20, 21, 22, 23, 24, 25, 26, 27, 28, 29, 30, 31, 32, 33, 34, 35], "kicked_atoms": [76, 106], "direction_of_the_kick": [0, 0, 1], "moves_of_over_0.2_Å_by_the_end_of_the_trial_at_18.91_eV": {"O 42": [-0.2, -0.12, 0.02], "O 49": [-0.07, -0.05, 0.25], "O 50": [-0.03, -0.05, 0.19], "Hf 60": [-0.17, -0.18, -0.03], "Hf 61": [-0.01, -0.15, 0.14], "O 63": [-0.06, -0.08, -0.52], "O 69": [-0.15, -0.28, 0.0], "O 72": [-0.14, -0.46, 0.04], "O 73": [0.04, -0.32, 0.1], "O 75": [0.03, -0.23, 0.09], "Hf 76": [0.67, 0.74, 7.3], "Hf 77": [-0.14, -0.23, 0.07], "Hf 78": [-0.12, -0.29, 0.02], "Hf 79": [0.01, -0.23, -0.16], "Hf 80": [-0.03, -0.29, 0.03], "Hf 81": [-0.23, -0.39, 0.54], "Hf 82": [-0.33, -0.37, -0.18], "Hf 83": [0.06, -0.42, 0.1], "Hf 84": [-0.06, -0.29, 0.01], "Hf 85": [0.09, -0.51, 0.28], "Hf 86": [-0.07, -0.39, 0.09], "Hf 87": [0.14, -0.22, -0.37], "O 88": [0.13, -0.32, 0.03], "F 89": [-0.15, -0.35, 0.14], "O 91": [0.15, -0.28, -0.21], "F 93": [0.65, -0.7, -0.42], "O 94": [-0.03, -0.3, 0.02], "F 95": [-1.44, -1.97, -0.83], "F 96": [0.15, -0.22, 0.12], "F 97": [-0.17, -0.53, -0.12], "F 98": [-0.33, -0.13, -0.07], "F 99": [0.29, -0.24, 0.48], "F 100": [1.68, 3.54, 7.44], "F 101": [0.14, -0.09, 0.15], "F 102": [-0.26, 0.02, 0.24], "F 103": [-0.21, -0.51, -0.29], "F 104": [0.68, -0.31, -0.5], "F 105": [-0.5, -0.55, 0.46], "F 106": [0.61, -0.62, 4.46], "O 107": [-0.09, -0.3, 0.14], "F 108": [0.27, -0.52, 0.2], "F 110": [-0.34, -0.54, 1.2], "F 111": [2.7, 2.03, 6.21], "F 112": [0.05, -0.44, 0.04], "F 113": [0.07, -0.41, 0.3], "F 114": [0.09, -0.41, 0.46], "F 115": [-1.65, 0.42, 8.14], "F 116": [-0.05, -0.39, -0.09], "F 117": [0.09, -0.13, -0.17], "F 118": [0.17, -0.37, 0.16], "F 119": [0.08, -0.52, 0.36], "F 120": [-0.2, -0.26, 0.25], "F 121": [-0.41, -0.25, 0.45]}}, "run_times": ["r²SCAN relaxation in VASP (122 atoms): 1,028 s on 32 vCPUs (AMD EPYC).", "single point in VASP (r²SCAN), 11 runs (117 to 122 atoms): 134 to 2,743 s each on 32 vCPUs (AMD EPYC, Intel Xeon).", "single points of a free atom or molecule in VASP, in several spin states (r²SCAN), 7 runs (2 to 5 atoms): 182 to 702 s each on 16 vCPUs (AMD EPYC, Intel Xeon).", "a leg of a r²SCAN trajectory in VASP, 32 runs (122 atoms): 239 to 5,639 s each on 32 vCPUs (AMD EPYC, Intel Xeon).", "single points in VASP (r²SCAN, r²SCAN+rVV10, PBEsol, RPBE), 2 runs (120 to 122 atoms): 227 to 1,706 s each on 32 vCPUs (AMD EPYC).", "single points of a free atom or molecule in VASP, in several spin states (r²SCAN, r²SCAN+rVV10, PBEsol, RPBE) (2 atoms): 196 s on 16 vCPUs (AMD EPYC).", "r²SCAN single point in VASP, with Bader's charges by critic2 (122 atoms): 186 s on 32 vCPUs (Intel Xeon).", "single points in VASP (r²SCAN, HSE06), 2 runs (120 to 122 atoms): 1,813 to 3,933 s each on 32 vCPUs (AMD EPYC, Intel Xeon).", "single points of a free atom or molecule in VASP, in several spin states (r²SCAN, HSE06) (2 atoms): 501 s on 16 vCPUs (Intel Xeon)."]}